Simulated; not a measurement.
{"formula": "Sr5Te4S", "space_group": "I4/mmm", "property": "Seebeck coefficient against doping and temperature", "of": {"carriers": "electrons"}, "method": {"name": "Boltzmann equation at a constant relaxation time, on r²SCAN's bands with spin–orbit coupling and without rVV10", "program": "The DFT code and BoltzTraP2 26.3.1", "known_error": "In our only tests with gaps over 1 eV in r²SCAN, on three oxides and TiCoSb, whose gaps reach 2.2 eV, it fell short of all 14 measured coefficients, typically by a third. Our checks add no k-points between the lines that a note describes, so a value can occasionally be off by several times what they show, above all where many bands cross near an edge, as in a supercell."}, "notes": ["Each mass is that of one parabolic band with as many electrons and the same conductivity or Seebeck coefficient.", "The values without an axis are for grains of all orientations side by side.", "While one sign of carrier conducts, the coefficient depends on how the relaxation time changes with energy, and not on its length. The second set of values has scattering in proportion to the density of states, which in doped crystals missed measurements by more, nearly always falling short, and sometimes had the wrong sign.", "The highest power factor is sought among the dopings of 10¹⁷ to 10²¹ per cm³ that give the coefficient the carriers' own sign, and leave the Fermi level within 0.5 eV of the gap.", "Doping only moves the Fermi level in the static crystal's bands, which is crude at 10²¹ per cm³. Phonon drag and polarons are left out, and whether the crystal can be so doped or so heated isn't calculated.", "The remaining notes are on the crystal's structure and ground state.", "The gap in r²SCAN+rVV10 is typically 20 to 30% too narrow, by our tests.", "With spin–orbit coupling a gap in r²SCAN+rVV10 is usually too narrow, so it needn't be nearer the real one than the gap without."], "structure": {"cell": {"a": 4.643, "c": 32.65}, "sites": [["Sr", "2a", 0, 0, 0], ["Sr", "4e", 0, 0, 0.2001], ["Sr", "4e", 0, 0, 0.407], ["Te", "4e", 0, 0, 0.0985], ["Te", "4e", 0, 0, 0.3025], ["S", "2b", 0, 0, 0.5]], "relaxed_in": "r²SCAN+rVV10", "starting_structure": "a calculated one from the Alexandria database"}, "values": {"net_doping_per_cm3": [1e+18, 1e+19, 1e+20, 1e+21], "seebeck_coefficient_microvolt_per_K": {"300 K": [-467, -277, -114, -29], "600 K": [-569, -373, -187, -55], "900 K": [-625, -428, -236, -81]}, "seebeck_coefficient_with_scattering_by_density_of_states_microvolt_per_K": {"300 K": [-375, -193, -77, -16], "600 K": [-499, -305, -138, -32], "900 K": [-563, -367, -184, -49]}, "seebeck_coefficient_by_axis_microvolt_per_K": {"a": {"300 K": [-457, -268, -112, -29], "600 K": [-564, -368, -184, -58], "900 K": [-622, -424, -234, -84]}, "c": {"300 K": [-506, -308, -121, -27], "600 K": [-585, -387, -196, -50], "900 K": [-634, -436, -242, -74]}}, "conductivity_over_relaxation_time_1e18_per_ohm_m_s": {"300 K": [0.074, 0.74, 7.1, 63], "600 K": [0.07, 0.7, 6.9, 61], "900 K": [0.068, 0.67, 6.6, 60]}, "conductivity_over_relaxation_time_by_axis_1e18_per_ohm_m_s": {"a": {"300 K": [0.088, 0.86, 7.8, 65], "600 K": [0.079, 0.78, 7.5, 65], "900 K": [0.074, 0.74, 7.2, 64]}, "c": {"300 K": [0.046, 0.49, 5.7, 57], "600 K": [0.054, 0.54, 5.6, 54], "900 K": [0.055, 0.55, 5.5, 51]}}, "undoped_seebeck_coefficient_microvolt_per_K": {"900 K": -397}, "undoped_seebeck_coefficient_with_scattering_by_density_of_states_microvolt_per_K": {"900 K": -182}, "undoped_seebeck_coefficient_by_axis_microvolt_per_K": {"a": {"900 K": -267}, "c": {"900 K": -894}}, "undoped_conductivity_over_relaxation_time_1e18_per_ohm_m_s": {"900 K": 7e-05}, "undoped_conductivity_over_relaxation_time_by_axis_1e18_per_ohm_m_s": {"a": {"900 K": 8.4e-05}, "c": {"900 K": 4.4e-05}}, "undoped_carriers_of_each_sign_per_cm3": {"900 K": 680000000000000.0}, "fermi_level_above_the_conduction_band_bottom_eV": {"300 K": [-0.06, 0.0, 0.1, 0.38], "600 K": [-0.2, -0.07, 0.07, 0.38], "900 K": [-0.35, -0.17, 0.03, 0.37]}, "conductivity_mass_in_electron_masses": {"300 K": [0.38, 0.38, 0.4, 0.45], "600 K": [0.4, 0.4, 0.41, 0.46], "900 K": [0.42, 0.42, 0.42, 0.47]}, "seebeck_mass_in_electron_masses": {"300 K": [0.81, 0.84, 0.91, 0.96], "600 K": [0.9, 0.9, 0.93, 0.94], "900 K": [0.93, 0.93, 0.94, 0.94]}, "highest_power_factor_over_relaxation_time_1e10_W_per_m_K2_s": {"300 K": 9.3, "600 K": 26, "900 K": 47}, "doping_at_that_power_factor_per_cm3": {"300 K": 8e+19, "600 K": 2e+20, "900 K": 4e+20}, "seebeck_coefficient_at_that_power_factor_microvolt_per_K": {"300 K": -131, "600 K": -127, "900 K": -138}, "gap_of_these_bands_eV": 1.83}, "ground_state": {"method": "r²SCAN+rVV10", "program": "dft", "energy_above_hull_meV_per_atom": 44, "magnetic_order": "none"}, "notes_on_the_results": {"notes": ["The bands have a gap of 1.83 eV, against a gap of 2.09 eV without spin–orbit coupling.", "The sums count the calculated bands' states within 1.2 eV of the band edges, with BoltzTraP2's limit on the Fermi function's argument (fd._FD_XMAX) set to 60. For the second set, our script finds the mean squared velocity at each energy in bins of 0.005 meV, on up to eight randomly shifted k-meshes.", "BoltzTraP2 interpolated the bands from 464 k-points that symmetry leaves distinct, and misses further points near the edges by about 1 meV. The crystal's lattice planes lie up to 16.3 Å apart, so each k-point near a band edge was put on a line of 16 across the zone, at right angles to those planes. As a check, the sums were repeated with lines of half as many, and with a Fourier series that is smoother from one line to the next, each time with other random shifts. That changes the given tables of Seebeck coefficients and conductivities by 5% or less, with a coefficient's size taken as at least 86 μV/K and at most 500.", "The undoped values hang on the gap, and the coefficient above all on the assumption that electrons and holes have the same relaxation time. At 900 K they hold only for a perfect crystal, since a real one's defects can outnumber so few carriers. At 300 and 600 K so few carriers cross the gap that they aren't given."]}, "run_times": {"this_property": ["r²SCAN single point, 2 runs (10 atoms): 11 s (25 k-points) and 12 s (128 k-points) on 4 vCPUs (AMD EPYC).", "r²SCAN single point with band energies, 2 runs (10 atoms, 25 k-points): 10 s (bands at 17 k-points) and 18 s (bands at 49 k-points) on 4 vCPUs (AMD EPYC).", "r²SCAN+SOC single point with band energies, 4 runs (10 atoms, 25 k-points): from 7 s (bands at 17 k-points) to 57 s (bands at 77 k-points) on 16 vCPUs, summing to 1.7 min.", "r²SCAN+SOC single point with band energies, 2 runs (10 atoms, 25 k-points): 54 s (bands at 161 k-points) and 87 s (bands at 160 k-points) on 16 vCPUs (Intel Xeon).", "BoltzTraP2, band interpolation and Boltzmann transport, 3 runs (10 atoms, 14 bands): from 17 s (273 irreducible k-points) to 20 s (464 irreducible k-points) on 4 vCPUs (AMD EPYC), summing to 55 s.", "Together these used 72 vCPU-minutes."]}}